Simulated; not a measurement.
{"formula": "ThNi2B2C", "space_group": "I4/mmm", "property": "surface energy and work function", "of": {"face": "(1 1 2)", "termination": "B, with ThNi2C at 0.69 Å beneath it as cut"}, "method": {"name": "r²SCAN on a slab", "program": "dft", "known_error": "In our r²SCAN tests, work functions were 0.2 eV too low on average and up to 0.7 (37 faces of 16 crystals), and five elements' mean surface energies within 21% of measurement; compounds' are untested."}, "notes": ["The slab has no spin, so any moment that Ni would take up at the face is left out.", "The surface stress is rough: in our test on one face of a metal, it went from 0.8 to 1.9 N/m with the mesh and the thickness.", "The cut breaks 13.5 Ni–B (2.10 Å), 13.5 Th–Ni (3.12 Å), 6.8 Ni–Ni (2.61 Å), 6.8 Th–C (2.61 Å) and 6.8 Th–Th (3.69 Å) bonds per nm², besides 20.3 Th–B (3.01 to 3.53 Å) contacts, for the two new faces together.", "The slab is bare and stoichiometric. A learned potential (PET-OMat) chose its cut and starting positions, from which r²SCAN relaxed it. A reconstruction may have been missed, and no other thickness was tried.", "The values leave out spin–orbit coupling."], "structure": {"cell": {"a": 3.69, "c": 10.083}, "sites": [["Th", "2a", 0, 0, 0], ["Ni", "4d", 0, 0.5, 0.25], ["B", "4e", 0, 0, 0.3504], ["C", "2b", 0, 0, 0.5]], "relaxed_in": "r²SCAN", "starting_structure": "a calculated one from the Materials Project", "slab": {"atoms": 30, "thickness_A": 11.6, "surface_cell": {"a": 5.22, "b": 5.68, "gamma": 90.0}}}, "values": {"surface_energy_J_per_m2": 1.54, "work_function_eV": 3.63, "tensile_surface_stress_averaged_over_directions_N_per_m": 2.0, "outer_atoms_move_out_from_slab_middle_A": {"B": -0.24}}, "ground_state": {"method": "r²SCAN", "program": "dft", "energy_above_hull_meV_per_atom": 0, "magnetic_order": "none"}, "run_times": {"this_property": ["The learned potential PET-OMat, first guess at the structure, which DFT may not use (6 atoms): 9 s on 4 vCPUs (AMD EPYC).", "The learned potential PET-OMat, screening and relaxations of candidate slabs, 3 runs (at most 112 atoms): from 39 s (1 face) to 3.9 min (12 faces) on 16 vCPUs (AMD EPYC), summing to 5.5 min.", "r²SCAN relaxation in a fixed cell, 4 runs (cell with vacuum): from 22 s (18 atoms, 100 k-points, 5 steps) to 2.1 min (60 atoms, 35 k-points, 6 steps) on 16 vCPUs (AMD EPYC), summing to 4.0 min.", "r²SCAN single point, 5 runs: from 11 s (18 atoms, 225 k-points, cell with vacuum) to 2.6 min (60 atoms, 80 k-points, cell with vacuum) on 16 vCPUs (AMD EPYC), summing to 5.5 min.", "r²SCAN single point, 3 runs (6 atoms): from 40 s (2,925 k-points) to 75 s (3,080 k-points) on 4 vCPUs (AMD EPYC), summing to 2.9 min.", "Together these used 4.2 vCPU-hours.", "These runs were for 4 cuts of its faces together."]}}